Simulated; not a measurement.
{"formula": "CaVSiO5", "space_group": "C2/c", "property": "refractive index and optical absorption", "method": {"name": "r²SCAN+U by independent particles, moved to HSE06's gap, without excitons, local fields, phonons or spin–orbit coupling", "program": "dft", "known_error": "We have no test on magnets, and in our tests on 54 other crystals with direct gaps over 1.2 eV, it missed the refractive index measured below the gap by 3% on average."}, "notes": ["HSE06 can hold up moments and open a false gap in a compound that is really a metal, as many with one d electron or a mixed valence are.", "The onsets share the error of HSE06's gap. In our tests on seven magnetic oxides of Ti or V, HSE06's gap was 0.9 to 2.2 eV wider than the measured one.", "The remaining notes are on the crystal's structure and ground state.", "r²SCAN+U can choose the wrong magnetic order, or give one to a crystal that really has none.", "A U can give moments to a compound with one d electron that really has none, as it does the metal SrVO₃, and VO₂, whose ions really pair."], "caution": "Some of these results are doubtful; see the notes after them.", "values": {"refractive_index_at_long_wavelengths": 2.0, "electronic_permittivity": 3.99, "refractive_index_at_589_nm": 2.08, "refractive_index_at_589_nm_by_polarisation": {"perpendicular to the bc plane": 1.94, "along b": 1.96, "along c": 2.32}, "birefringence_at_long_wavelengths": 0.297, "birefringence_at_589_nm": 0.378, "abbe_number": null, "onset_of_direct_absorption_at_1_per_μm_eV": 2.69, "onset_above_band_gap_eV": 0.27, "onset_of_direct_absorption_at_10_per_μm_eV": 4.12, "direct_absorption_at_589_nm_per_μm": 0, "efficiency_of_an_ideal_solar_cell_0.5_μm_thick_by_direct_absorption_percent": 7.8}, "structure": {"cell": {"a": 6.534, "b": 8.67, "c": 6.91, "beta": 113.41}, "sites": [["Ca", "4e", 0, 0.3318, 0.25], ["V", "4a", 0, 0, 0], ["Si", "4e", 0, 0.6822, 0.25], ["O", "4e", 0, 0.0637, 0.25], ["O", "8f", 0.1037, 0.2111, 0.6155], ["O", "8f", 0.1854, 0.4346, 0.911]], "relaxed_in": "r²SCAN+U (U = 1 eV on V)", "starting_structure": "a calculated one from the Materials Project"}, "ground_state": {"method": "r²SCAN+U", "program": "dft", "energy_above_hull_meV_per_atom": 0, "magnetic_order": "antiferromagnetic", "kind_of_order_is_decided_in_this_method": false}, "notes_on_the_results": {"notes": ["Every transition is moved up by 1.53 eV, which makes the least direct gap 2.42 eV, as in HSE06. That is also its band gap, to within 0.02 eV.", "The transition across r²SCAN+U's least direct gap is forbidden or nearly so: its Kane energy 2|p|²/m is under 0.01 eV. The first transition at that point whose mean Kane energy is 1 eV or more lies 2.43 eV higher.", "Some polarisation reaches 1 per μm at 2.67 eV, and each has done so by 3.41 eV. But they don't all reach it at once until 3.92 eV.", "Up to 9 eV, the mean ε₂, smoothed, has peaks of 0.53 at 2.9 eV, 3.3 at 5.0 eV and 3.2 at 7.8 eV.", "The mean index rises by 0.0929 from 656 to 486 nm, for an Abbe number of 11.6, which doesn't count, since the crystal absorbs at or near those wavelengths.", "Sunlight (AM1.5G) offers 7.3 mA/cm² above the band gap of 2.41 eV, of which a film 500 nm thick on a mirror, with no reflection at its front, absorbs 4.0. With only the radiative loss of a perfect absorber with that gap, a film's efficiency would be 7.8%. That is as uncertain as the absorption near the edge.", "The shift exceeds the gap that it corrects, so the strength of the absorption near the edge is uncertain. Where that absorption is strong, the index is uncertain too, even at long wavelengths. In a magnet one shift for all transitions is crude, and those within an ion's own shell, which colour many such crystals, are missing.", "The remaining notes are on the crystal's structure and ground state.", "The magnetic order is undecided, since the lowest states are too close to rank with confidence.", "The gap depends on the order: in r²SCAN+U and on the same k-points, another state, with a net moment of 1.0 μB per formula unit, has a gap that is 0.28 eV narrower."]}, "run_times": {"this_property": ["HSE06 single point with band energies (32 atoms, 24 k-points, bands at 4 k-points, spin-polarised): 57 s on 16 vCPUs (AMD EPYC).", "r²SCAN+U single point with independent-particle optics, 2 runs (32 atoms, 120 k-points, spin-polarised): 39 s (1 k-point for the optics, 80 empty bands) and 25 min (124 empty bands) on 16 vCPUs (AMD EPYC).", "Together these used 7.2 vCPU-hours."]}}